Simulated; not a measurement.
{"material": "amorphous Al₈₁Ta₁₄Nb₅ oxide", "family": "amorphous high-κ oxides", "design": {"base": "Al", "second": "Ta", "second_percent": 14, "third": "Nb", "third_percent": 5, "fourth": null, "fourth_percent": 0, "nitrogen": 0}, "nominal_atomic_percent": {"Al": 30.11, "Nb": 1.86, "O": 62.83, "Ta": 5.2}, "method": "One cell of this glass, which learned potentials quenched from the melt and DFT then relaxed. One cell's values scatter about the glass's. Springs kept the hot anions from pairing. So fast a quench leaves more disorder than a real glass has, and the composition may really crystallise or unmix. VASP then calculated the cells in r²SCAN+rVV10 at one k-point, without spin. A cell counts as relaxed if no force is over 0.15 eV/Å. A learned potential proposes how the ions follow a strain or a field, and directions in which it slides are pinned. That can leave one cell's modulus a fifth too high. The moduli are Voigt's averages, an upper bound. Neighbours are counted within 1.32 times the cation's usual distance to its three nearest anions, and their means are over the cations. The mean bond length averages each kind of bond's median. The formation energy is from the elements' crystals and molecules, whose runs had their own cutoff and k-meshes, with no correction. The electrons' responses are plain r²SCAN's. The spectrum is of independent electrons on a finer mesh, with the empty bands raised by HSE06's shift. Tauc's line is fitted where α is 30,000 to 200,000 per cm, and no gap is given where it ends well below the cells' lowest transitions. The index is at 633 nm, from ε∞ in a finite field, with that spectrum's dispersion.", "check_against_measurements": {"summary": "Against measurements on dense films and bulk glasses of oxides and oxynitrides, this method's mean error, and its root-mean-square error in a change, were: density 1% low and 5% (45 cases); Young's modulus 18% low and 21% (29 cases); index 1% high and 3% (34 cases); dielectric constant κ 3% low and 37% (76 cases); Tauc gap 13% low and 23% (31 cases, and 1 with no value). Over amorphous materials of all sorts, they were 1% high and 2% for 50 bond lengths, and 1% high and 13% for 53 coordination numbers. No formation energy or thermal conductivity was compared.", "properties": {"density": {"bar": "met", "least_change_taken_as_resolved": "12%"}, "Young's modulus": {"bar": "missed, with an error in a change of 21% (23% among films), against a bar of 11% and 64% for predicting no change", "least_change_taken_as_resolved": "26%"}, "refractive index": {"bar": "missed, with an error in a change of 4.1% among films, against a bar of 3.5% and 19% for predicting no change", "least_change_taken_as_resolved": "7%"}, "dielectric constant κ": {"bar": "missed, with an error in a change of 37% (45% among films), against a bar of 15% and 90% for predicting no change", "least_change_taken_as_resolved": "57%"}, "Tauc gap": {"bar": "missed, with an error in a change of 23%, against a bar of 9% and 39% for predicting no change", "least_change_taken_as_resolved": "26%"}, "mean bond length": {"bar": "missed, with an error in a change of 2.7% among films, against a bar of 2% and 22% for predicting no change", "least_change_taken_as_resolved": "4%"}, "mean coordination number": {"bar": "missed, with an error in a change of 13% (15% among films), against a bar of 10% and 69% for predicting no change", "least_change_taken_as_resolved": "17%"}}}, "atoms_in_the_cell": {"Al": 29, "Nb": 2, "O": 61, "Ta": 5}, "density_g_per_cm3": 4.329, "youngs_modulus_gpa": 122.725, "mean_coordination": 4.778, "mean_bond_length_angstrom": 1.845, "formation_energy_ev_per_atom": -3.158, "static_dielectric_constant": 10.467, "refractive_index": 1.808, "tauc_gap_ev": 4.513, "bulk_modulus_gpa": 101.312, "shear_modulus_gpa": 47.271, "electronic_dielectric_constant": 3.187, "hse06_gap_between_levels_at_gamma_ev": 4.051, "failures": [], "structure_from_the_learned_potential": {"cubic_cell_side_angstrom": 10.322, "positions_angstrom": {"Al": [[0.385, 3.866, 8.383], [4.684, 0.723, 2.978], [6.774, 2.444, 4.349], [3.651, 8.632, 7.829], [5.485, 3.397, 9.013], [7.363, 4.671, 2.372], [3.801, 3.217, 1.104], [1.068, 7.831, 6.189], [1.18, 6.647, 8.815], [3.486, 9.213, 0.58], [3.361, 9.113, 4.482], [9.019, 6.525, 7.594], [6.433, 9.458, 0.889], [8.503, 8.536, 9.45], [6.741, 2.058, 1.158], [5.508, 10.171, 5.976], [4.01, 5.219, 7.464], [3.923, 2.251, 6.27], [6.316, 6.474, 8.098], [6.679, 8.576, 4.018], [8.453, 9.248, 6.659], [4.027, 6.113, 9.913], [2.317, 1.994, 3.584], [7.052, 0.731, 8.664], [6.401, 5.575, 5.065], [0.307, 10.22, 0.899], [0.36, 10.205, 4.507], [7.876, 3.57, 7.475], [8.967, 8.729, 2.386]], "Nb": [[2.15, 4.831, 4.631], [9.994, 3.236, 1.509]], "O": [[1.265, 3.044, 2.49], [5.154, 9.605, 4.045], [3.915, 7.444, 0.85], [6.983, 0.659, 0.132], [5.842, 6.964, 4.075], [0.263, 4.063, 4.947], [4.642, 7.282, 8.434], [8.185, 5.687, 5.429], [0.89, 0.362, 9.565], [10.126, 9.964, 2.883], [3.832, 5.005, 1.095], [9.525, 3.02, 7.359], [0.269, 5.501, 7.736], [9.288, 9.097, 0.654], [4.103, 8.967, 6.149], [3.278, 7.735, 3.256], [9.446, 0.314, 5.757], [0.88, 6.472, 5.044], [5.388, 5.161, 9.131], [7.595, 2.797, 5.925], [7.814, 5.215, 8.057], [1.745, 5.615, 2.867], [6.55, 4.196, 3.898], [6.875, 8.234, 10.094], [9.661, 7.909, 6.389], [5.279, 1.604, 5.254], [7.886, 3.373, 1.319], [0.882, 1.547, 4.596], [5.77, 0.255, 7.653], [7.565, 7.651, 7.626], [5.399, 2.907, 0.376], [3.0, 2.236, 10.22], [10.245, 7.396, 2.537], [2.87, 3.041, 5.02], [0.083, 3.918, 10.161], [6.28, 5.884, 1.78], [6.987, 2.566, 8.601], [7.074, 9.391, 5.554], [5.584, 5.648, 6.592], [9.77, 7.39, 8.989], [1.646, 2.788, 7.982], [3.418, 9.711, 9.236], [9.837, 1.515, 1.097], [4.013, 5.055, 3.766], [8.641, 2.374, 3.806], [4.788, 10.029, 1.403], [8.409, 7.763, 3.918], [1.859, 9.228, 1.317], [1.966, 7.879, 7.684], [3.135, 0.922, 7.086], [3.789, 2.31, 2.566], [8.429, 9.994, 8.305], [1.44, 6.689, 0.248], [2.777, 5.542, 8.779], [4.42, 3.399, 7.552], [6.292, 1.585, 2.802], [7.224, 9.154, 2.413], [1.578, 9.047, 5.058], [9.078, 5.036, 2.751], [3.01, 0.346, 3.664], [2.918, 5.543, 6.105]], "Ta": [[1.675, 7.276, 1.936], [2.317, 1.252, 8.806], [9.493, 6.217, 4.201], [4.6, 6.289, 2.558], [9.614, 2.403, 5.38]]}}, "structure_relaxed_by_dft": {"cubic_cell_side_angstrom": 10.3, "positions_angstrom": {"Al": [[0.399, 3.866, 8.364], [4.676, 0.725, 2.967], [6.768, 2.448, 4.34], [3.647, 8.612, 7.804], [5.471, 3.386, 9.003], [7.353, 4.676, 2.355], [3.773, 3.202, 1.104], [1.076, 7.82, 6.171], [1.171, 6.628, 8.788], [3.474, 9.204, 0.577], [3.356, 9.097, 4.471], [8.997, 6.506, 7.546], [6.418, 9.431, 0.881], [8.477, 8.504, 9.416], [6.726, 2.054, 1.158], [5.496, 10.149, 5.953], [4.01, 5.208, 7.459], [3.913, 2.24, 6.262], [6.306, 6.47, 8.104], [6.665, 8.558, 4.009], [8.433, 9.222, 6.647], [4.006, 6.101, 9.899], [2.311, 1.991, 3.574], [7.032, 0.727, 8.649], [6.397, 5.574, 5.064], [0.294, 10.191, 0.889], [0.356, 10.186, 4.5], [7.862, 3.567, 7.473], [8.94, 8.701, 2.386]], "Nb": [[2.164, 4.816, 4.631], [9.977, 3.234, 1.502]], "O": [[1.273, 3.048, 2.487], [5.144, 9.596, 4.041], [3.889, 7.435, 0.848], [6.967, 0.656, 0.136], [5.829, 6.951, 4.071], [0.256, 4.073, 4.936], [4.625, 7.263, 8.421], [8.178, 5.698, 5.439], [0.862, 0.342, 9.52], [10.098, 9.943, 2.877], [3.81, 4.992, 1.099], [9.509, 3.006, 7.358], [0.272, 5.488, 7.688], [9.257, 9.061, 0.65], [4.101, 8.933, 6.129], [3.281, 7.719, 3.255], [9.433, 0.312, 5.76], [0.909, 6.471, 5.022], [5.367, 5.148, 9.121], [7.583, 2.815, 5.916], [7.801, 5.211, 8.059], [1.755, 5.603, 2.855], [6.551, 4.205, 3.888], [6.846, 8.201, 10.06], [9.646, 7.894, 6.356], [5.278, 1.61, 5.254], [7.872, 3.369, 1.305], [0.881, 1.549, 4.589], [5.748, 0.238, 7.641], [7.552, 7.646, 7.605], [5.376, 2.894, 0.384], [2.976, 2.197, 10.212], [10.222, 7.375, 2.541], [2.86, 3.027, 5.021], [0.097, 3.926, 10.135], [6.267, 5.886, 1.762], [6.967, 2.555, 8.583], [7.065, 9.381, 5.537], [5.58, 5.632, 6.59], [9.747, 7.368, 8.952], [1.658, 2.79, 7.959], [3.403, 9.686, 9.21], [9.828, 1.511, 1.088], [4.014, 5.029, 3.776], [8.613, 2.359, 3.803], [4.779, 10.009, 1.399], [8.38, 7.735, 3.903], [1.85, 9.224, 1.311], [1.966, 7.862, 7.668], [3.105, 0.901, 7.042], [3.79, 2.315, 2.574], [8.41, 9.974, 8.289], [1.412, 6.686, 0.24], [2.758, 5.517, 8.767], [4.408, 3.384, 7.547], [6.281, 1.588, 2.799], [7.2, 9.135, 2.405], [1.582, 9.037, 5.044], [9.068, 5.019, 2.742], [2.999, 0.345, 3.649], [2.92, 5.53, 6.107]], "Ta": [[1.676, 7.266, 1.927], [2.301, 1.228, 8.774], [9.497, 6.197, 4.191], [4.582, 6.27, 2.552], [9.594, 2.398, 5.383]]}}, "run_times": ["melt and quench on the learned potential PET-MAD-S 1.6 (with VASP's single points, to correct its pressure), 6 runs (97 to 102 atoms): 6,316 to 11,788 s each on 4 vCPUs (AMD EPYC).", "r²SCAN+rVV10 relaxation in VASP, 6 runs (97 to 102 atoms): 196 to 523 s each on 16 vCPUs (AMD EPYC, Intel Xeon).", "r²SCAN response to a field in VASP, 4 runs (97 to 102 atoms): 880 to 1,964 s each on 16 vCPUs (AMD EPYC, Intel Xeon).", "r²SCAN+rVV10 force constants in VASP, 4 runs (97 to 102 atoms): 391 to 697 s each on 16 vCPUs (AMD EPYC, Intel Xeon).", "r²SCAN+rVV10 elastic constants in VASP, 6 runs (97 to 102 atoms): 801 to 1,617 s each on 16 vCPUs (AMD EPYC).", "HSE06 levels in VASP, 4 runs (97 to 102 atoms): 98 to 212 s each on 16 vCPUs (AMD EPYC, Intel Xeon).", "r²SCAN optical spectrum in VASP, 4 runs (97 to 102 atoms): 339 to 778 s each on 16 vCPUs (AMD EPYC, Intel Xeon)."]}